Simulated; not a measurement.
{"formula": "Mn5(SO3)2(SO4)(OH)4·2H2O", "space_group": "P2_1/m", "property": "refractive index and optical absorption", "method": {"name": "r²SCAN+U by independent particles, moved to HSE06's gap, without excitons, local fields, phonons or spin–orbit coupling", "program": "dft", "known_error": "We have no test on magnets, and in our tests on 54 other crystals with direct gaps over 1.2 eV, it missed the refractive index measured below the gap by 3% on average."}, "notes": ["In a magnet one shift for all transitions is crude, and those within an ion's own shell, which colour many such crystals, are missing.", "The onsets share the error of HSE06's gap. We have no test on such salts of divalent manganese, and in our tests on ten ionic halides without moments, to which it gave 4 to 6 eV, HSE06 was 1.1 to 2.6 eV narrower than the measured band gap.", "The remaining notes are on the crystal's structure and ground state.", "In our tests on oxides of divalent Mn or Ni, the gap in r²SCAN with a U was mostly too narrow, by up to 1.8 eV.", "r²SCAN+U can choose the wrong magnetic order, or give one to a crystal that really has none."], "caution": "The crystal's structure or ground state is in some doubt; see the notes after the results.", "values": {"refractive_index_at_long_wavelengths": 1.67, "electronic_permittivity": 2.79, "refractive_index_at_589_nm": 1.69, "refractive_index_at_589_nm_by_polarisation": {"at 34° from c": 1.68, "at 45° from a": 1.69, "along b": 1.7}, "birefringence_at_long_wavelengths": 0.027, "birefringence_at_589_nm": 0.029, "abbe_number": 50, "onset_of_direct_absorption_at_1_per_μm_eV": 5.43, "onset_above_band_gap_eV": 0.63, "onset_of_direct_absorption_at_10_per_μm_eV": 6.26, "direct_absorption_at_589_nm_per_μm": 0, "efficiency_of_an_ideal_solar_cell_0.5_μm_thick_by_direct_absorption_percent": 0.0}, "structure": {"cell": {"a": 7.584, "b": 8.572, "c": 10.863, "beta": 101.24}, "sites": [["Mn", "2e", 0.0541, 0.25, 0.1098], ["Mn", "4f", 0.0558, 0.0496, 0.36], ["Mn", "4f", 0.3092, 0.0511, 0.8943], ["H", "2e", 0.3134, 0.25, 0.3389], ["H", "2e", 0.3785, 0.25, 0.0797], ["H", "4f", 0.0306, 0.5624, 0.1321], ["H", "4f", 0.4107, 0.5153, 0.3354], ["H", "4f", 0.374, 0.6209, 0.4472], ["S", "2e", 0.2362, 0.25, 0.6129], ["S", "2e", 0.648, 0.25, 0.3107], ["S", "2e", 0.669, 0.25, 0.8851], ["O", "2e", 0.1857, 0.25, 0.3049], ["O", "2e", 0.2519, 0.25, 0.7559], ["O", "2e", 0.2702, 0.25, 0.0156], ["O", "2e", 0.5706, 0.25, 0.4258], ["O", "2e", 0.8477, 0.25, 0.3424], ["O", "2e", 0.8734, 0.25, 0.9306], ["O", "4f", 0.0375, 0.5232, 0.841], ["O", "4f", 0.1156, 0.108, 0.5672], ["O", "4f", 0.3178, 0.5571, 0.3757], ["O", "4f", 0.3983, 0.6079, 0.0495], ["O", "4f", 0.4155, 0.6078, 0.7622]], "relaxed_in": "r²SCAN+U (U = 1.7 eV on Mn)", "starting_structure": "a measured one from the Crystallography Open Database"}, "ground_state": {"method": "r²SCAN+U", "program": "dft", "energy_above_hull_meV_per_atom": 31, "magnetic_order": "ferrimagnetic", "kind_of_order_is_decided_in_this_method": false}, "notes_on_the_results": {"notes": ["Every transition is moved up by 1.08 eV, which makes the least direct gap 4.81 eV, as in HSE06. That is also its band gap, to within 0.02 eV.", "The transition across r²SCAN+U's least direct gap, at Γ, is forbidden or nearly so: its Kane energy 2|p|²/m is under 0.01 eV. The first transition at that point whose mean Kane energy is 1 eV or more lies 1.56 eV higher.", "Direct absorption that is under 1 per μm, but can still matter in a thick piece, begins at the least direct gap of 4.81 eV.", "Some polarisation reaches 1 per μm at 5.35 eV, and at 5.46 eV all of them do, a spread of 0.11 eV. The first polarisation lies at 32° from c and the last at 25° from a, 86° apart.", "Up to 12 eV, the mean ε₂, smoothed by 0.1 eV, has a peak of 2.4 at 11.3 eV.", "The remaining notes are on the crystal's structure and ground state.", "The magnetic order is undecided, since the lowest states are too close to rank with confidence."]}, "run_times": {"this_property": ["HSE06 single point with band energies (64 atoms, 12 k-points, bands at 7 k-points, spin-polarised): 2.3 min on 32 vCPUs (Intel Xeon).", "r²SCAN+U single point with independent-particle optics (64 atoms, 72 k-points, 36-point k-mesh for the optics, 414 bands, k·p interpolation between the k-points, spin-polarised): 5.2 min on 16 vCPUs (Intel Xeon).", "r²SCAN+U single point with independent-particle optics (64 atoms, 72 k-points, 1 k-point for the optics, 149 empty bands, spin-polarised): 4.1 min on 16 vCPUs (Intel Xeon).", "Together these used 3.7 vCPU-hours."]}}